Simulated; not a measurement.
{"formula": "BaNb2N4", "space_group": "Cc", "property": "surface energy and band edges", "of": {"face": "(0 1 0)", "terminations": ["N, with Nb at 0.57 Å beneath it as cut", "Ba, with N at 0.23 Å beneath it as cut"]}, "method": {"name": "r²SCAN on a slab", "program": "dft"}, "notes": ["The slab's two sides differ, so its energy and stress are their means, and any pair of numbers is in the order of the terminations.", "The slab is bare and stoichiometric. A learned potential (PET-OMat) chose its cut.", "The remaining notes are on the crystal's structure and ground state.", "The gap in r²SCAN is typically 20 to 30% too narrow, by our tests."], "caution": "Some of these results are doubtful; see the notes after them.", "values": {"mean_surface_energy_J_per_m2": null, "ionisation_energy_eV": null, "electron_affinity_eV": null}, "structure": {"cell": {"a": 8.488, "b": 13.974, "c": 6.138, "beta": 131.95}, "sites": [["Ba", "4a", 0, 0.1119, 0], ["Nb", "4a", 0.0862, 0.434, 0.7218], ["Nb", "4a", 0.2708, 0.2239, 0.7625], ["N", "4a", 0.0292, 0.2394, 0.3504], ["N", "4a", 0.197, 0.4816, 0.5495], ["N", "4a", 0.2236, 0.3169, 0.9425], ["N", "4a", 0.2859, 0.0954, 0.912]], "relaxed_in": "r²SCAN", "starting_structure": "a calculated one from the Alexandria database", "slab": {"atoms": 42, "thickness_A": 21.0, "surface_cell": {"a": 6.14, "b": 6.33, "gamma": 94.2}}}, "ground_state": {"method": "r²SCAN", "program": "dft", "energy_above_hull_meV_per_atom": 39, "magnetic_order": "none"}, "notes_on_the_results": {"notes": ["As cut, the slab has an electric field inside, from a polar cut or from charge that passes between its sides, and it wasn't relaxed. Another termination of this face needn't have one. Such a field tilts a slab's levels, and makes its energy depend on its thickness. So its figures are unreliable, and none is given as a value.", "The cut breaks 5.2 Ba–N (2.67 to 2.73 Å) and 5.2 Nb–N (1.94 to 1.98 Å) bonds per nm², besides 2.6 Ba–N (3.58 Å) contacts, for the two new faces together.", "The remaining notes are on the crystal's structure and ground state.", "The crystal lies 39 meV per atom above another structure of this formula, one from the Materials Project in space group Pa-3."], "on_the_method": {"known_error": "None applies, since it gives no value."}}, "run_times": {"this_property": ["The learned potential PET-OMat, first guess at the structure, which DFT may not use (14 atoms): 9 s on 4 vCPUs (Intel Xeon).", "The learned potential PET-OMat, screening and relaxations of candidate slabs, 5 runs (at most 128 atoms): from 89 s (1 face) to 6.8 min (12 faces) on 16 vCPUs, summing to 15 min.", "r²SCAN single point, 19 runs: from 8 s (28 atoms, 16 k-points, cell with vacuum) to 3.4 min (28 atoms, 432 k-points) on 16 vCPUs, summing to 24 min.", "r²SCAN single point, 6 runs: from 9 s (28 atoms, 4 k-points, cell with vacuum) to 15 s (14 atoms, 63 k-points) on 4 vCPUs (AMD EPYC), summing to 73 s.", "r²SCAN relaxation in a fixed cell, 2 runs (9 k-points, cell with vacuum): 20 s (28 atoms, 6 steps) and 37 s (42 atoms, 7 steps) on 16 vCPUs (Intel Xeon).", "r²SCAN single point with band energies (42 atoms, 16 k-points, bands at 20 k-points, cell with vacuum): 30 s on 16 vCPUs (AMD EPYC).", "r²SCAN single point with band energies, 2 runs (14 atoms, bands at 1 k-point): 7 s (45 k-points) and 7 s (36 k-points) on 4 vCPUs (AMD EPYC).", "HSE06 single point with band energies (14 atoms, 45 k-points, bands at 2 k-points): 28 s on 16 vCPUs (Intel Xeon).", "HSE06 single point (28 atoms, 4 k-points, cell with vacuum): 13 s on 16 vCPUs (AMD EPYC).", "Together these used 11 vCPU-hours.", "These runs were for 7 cuts of its faces together."]}}